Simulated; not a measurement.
{"formula": "Sr2Cu4AgGe3", "space_group": "P-4m2", "property": "electric field gradients and quadrupole couplings", "method": {"name": "r²SCAN", "program": "dft", "known_error": "In our tests on 74 crystals, 83 quadrupole couplings of various elements lay typically 10% from the measured ones, and within 25% four times in five, though small ones can be far off."}, "notes": ["The gradients are for atoms at rest. Vzz is the tensor's principal value of largest size. A coupling is the size of eQVzz/h, for the isotope's tabulated quadrupole moment Q (Stone, IAEA, INDC(NDS)-0833, 2021). A site's number counts its element's sites in the structure's order."], "caution": "Some of these results are doubtful; see the notes after them.", "values": {"sites": {"Sr": {"Vzz_1e21_V_per_m2": 1.23, "asymmetry": 0.98, "isotope": "87Sr", "quadrupole_coupling_size_MHz": 9.05, "highest_NQR_line_MHz": 1.38}, "Cu1": {"Vzz_1e21_V_per_m2": 0.51, "asymmetry": 0.0, "Vzz_axis": "along c", "isotope": "63Cu", "quadrupole_coupling_size_MHz": 2.7, "highest_NQR_line_MHz": 1.35}, "Cu2": {"Vzz_1e21_V_per_m2": 0.7, "asymmetry": 0.0, "Vzz_axis": "along c", "isotope": "63Cu", "quadrupole_coupling_size_MHz": 3.7, "highest_NQR_line_MHz": 1.85}, "Cu3": {"Vzz_1e21_V_per_m2": 2.78, "asymmetry": 0.25, "Vzz_axis": "at right angles to c", "isotope": "63Cu", "quadrupole_coupling_size_MHz": 14.8, "highest_NQR_line_MHz": 7.48}, "Ag": {"Vzz_1e21_V_per_m2": 9.52, "asymmetry": 0.0}, "Ge1": {"Vzz_1e21_V_per_m2": -4.88, "asymmetry": 0.0, "isotope": "73Ge", "quadrupole_coupling_size_MHz": 23.1, "highest_NQR_line_MHz": 3.85}, "Ge2": {"Vzz_1e21_V_per_m2": 1.83, "asymmetry": 0.04, "isotope": "73Ge", "quadrupole_coupling_size_MHz": 8.69, "highest_NQR_line_MHz": 1.45}}}, "structure": {"cell": {"a": 4.32, "c": 10.041}, "sites": [["Sr", "2g", 0, 0.5, 0.244], ["Cu", "1a", 0, 0, 0], ["Cu", "1b", 0.5, 0.5, 0], ["Cu", "2g", 0, 0.5, 0.6335], ["Ag", "1c", 0.5, 0.5, 0.5], ["Ge", "1d", 0, 0, 0.5], ["Ge", "2g", 0, 0.5, 0.8761]], "relaxed_in": "r²SCAN", "starting_structure": "a calculated one from the Alexandria database"}, "ground_state": {"method": "r²SCAN", "program": "dft", "energy_above_hull_meV_per_atom": 63, "magnetic_order": "none"}, "notes_on_the_results": {"notes": ["By Löwdin's projections, Cu1's d orbitals hold 9.70 electrons, and dxy + dx²−y² − (dxz + dyz)/2 − dz² is −0.01, with z along the axis of Vzz; Cu2's d orbitals hold 9.70 electrons, and dxy + dx²−y² − (dxz + dyz)/2 − dz² is 0.00, with z along the axis of Vzz; Cu3's d orbitals hold 9.73 electrons, and dxy + dx²−y² − (dxz + dyz)/2 − dz² is −0.04, with z along the axis of Vzz. These counts move charge from anions to cations, so they compare only between sites with like neighbours, and to about 0.03 electron. A positive imbalance makes Vzz more positive, but uneven p orbitals, which aren't counted, often outweigh it.", "At Sr, Ag, Ge1 and Ge2, a coarser mesh of k-points may change the gradient by up to a quarter, or by 0.04 × 10²¹ V/m² where it is small.", "Where the asymmetry is near 1, Vzz's sign and axis say little."]}, "run_times": {"this_property": ["r²SCAN single point with electric field gradients (10 atoms, 2,250 k-points): 45 s on 16 vCPUs (AMD EPYC).", "r²SCAN single point with electric field gradients (10 atoms, 968 k-points): 62 s on 4 vCPUs (AMD EPYC).", "r²SCAN single point (10 atoms, 486 k-points): 50 s on 4 vCPUs (AMD EPYC).", "Together these used 19 vCPU-minutes."]}}